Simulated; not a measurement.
{"formula": "BaCa2As2", "space_group": "P-3m1", "property": "effective masses", "method": {"name": "r²SCAN+rVV10 without spin–orbit coupling or phonons, as the bare bands' conductivity masses, averaged over each edge's carriers at 300 K", "program": "The DFT code and BoltzTraP2 26.3.1", "known_error": "In our tests against HSE06 with spin–orbit coupling, r²SCAN's mean masses were 8% off for the electrons of 12 semiconductors and 13% off for the holes of nine, which were mostly too light."}, "notes": ["A carrier's mass is the harmonic mean over directions.", "The distance to the next band is the least at one k-point, among the states within 0.1 eV of the edge.", "The remaining notes are on the crystal's structure and ground state.", "The gap in r²SCAN+rVV10 is typically 20 to 30% too narrow, by our tests."], "structure": {"cell": {"a": 4.859, "c": 7.948}, "sites": [["Ba", "1a", 0, 0, 0], ["Ca", "2d", "1/3", "2/3", 0.3622], ["As", "2d", "1/3", "2/3", 0.7442]], "relaxed_in": "r²SCAN+rVV10", "starting_structure": "a calculated one, made by putting other elements into a structure from the Materials Project or the Crystallography Open Database and relaxing it with the learned potential PET-OMat"}, "values": {"electron_mass_mₑ": 0.6, "electron_masses_by_direction_mₑ": {"in the ab plane": 0.53, "along c": 0.85}, "electron_density_of_states_mass_mₑ": 1.4, "effective_density_of_conduction_states_at_300_K_per_cm3": 4e+19, "conduction_bottom_at": "M", "distance_to_the_next_conduction_band_eV": 1.3, "hole_mass_mₑ": 1.7, "hole_masses_by_direction_mₑ": {"in the ab plane": 2.5, "along c": 1.0}, "hole_density_of_states_mass_mₑ": 2.9, "effective_density_of_valence_states_at_300_K_per_cm3": 1.2e+20, "valence_top_at": "Γ", "distance_to_the_next_valence_band_eV": 0.0}, "ground_state": {"method": "r²SCAN+rVV10", "program": "dft", "energy_above_hull_meV_per_atom": 0, "magnetic_order": "none"}, "run_times": {"this_property": ["r²SCAN+rVV10 single point with band energies, 2 runs (5 atoms, 75 k-points): 5 s (bands at 54 k-points) and 5 s (bands at 15 k-points) on 4 vCPUs (AMD EPYC).", "r²SCAN+rVV10 single point with band energies, 4 runs (5 atoms, 75 k-points): from 6 s (bands at 257 k-points) to 10 s (bands at 320 k-points) on 16 vCPUs (AMD EPYC), summing to 32 s.", "BoltzTraP2, band interpolation and Boltzmann transport (5 atoms, 5 bands, 559 irreducible k-points): 27 s on 4 vCPUs (AMD EPYC).", "Together these used 11 vCPU-minutes."]}}